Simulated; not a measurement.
{"formula": "MnFeF5", "space_group": "C2/c", "property": "relaxed structure and formation energy", "method": {"name": "r²SCAN+U (U = 1.7 eV on Mn and 2.5 eV on Fe)", "program": "dft", "known_error": "On oxides and halides with a U in our tests, it missed measured formation enthalpies by 0.03 eV per atom and volumes by 1% on average. Its competing phases and elements may have used any of our builds. Put on one zero, their energies agreed within 0.13 meV per atom in nine of ten, but about one magnetic run in fifty ended in another state."}, "notes": ["A learned potential took the relaxation's first steps, and DFT finished it. No distortion of lower symmetry was looked for, except any that an order of spins or orbitals brings, so the crystal may be unstable against one.", "The hull is built from a list of measured and predicted phases of these elements, in the same method. Most of those were relaxed by a learned potential and then loosely by DFT, which in a few left the potential's cell as it was.", "The energies of the metals with a U, and of O₂, F₂ and Cl₂, each have a shift that is fitted to measured formation enthalpies.", "In our tests on fluorides of Cr and Co, the method favoured the metal's higher valence by about 0.2 eV per metal atom, which bears on the energy above the hull.", "A label such as F1 counts that element's sites, in the structure's order.", "The formation energy is relative to Mn's fitted energy, Fe's fitted energy and F₂'s fitted energy.", "Our list of phases has no other structure of this formula, so none was compared.", "A non-collinear magnetic order, of which none was calculated, may be lower.", "In our tests on five chlorides and bromides, the gap in r²SCAN with a U was up to 1.5 eV too narrow. We have tested no fluoride, whose gap may be several eV too narrow.", "r²SCAN+U can choose the wrong magnetic order, or give one to a crystal that really has none."], "structure": {"cell": {"a": 8.672, "b": 6.299, "c": 7.5, "beta": 115.89}, "sites": [["Mn", "4e", 0, 0.4653, 0.25], ["Fe", "4a", 0, 0, 0], ["F", "4e", 0, 0.1034, 0.25], ["F", "8f", 0.0216, 0.2998, 0.9613], ["F", "8f", 0.242, 0.0367, 0.6308]], "relaxed_in": "r²SCAN+U (U = 1.7 eV on Mn and 2.5 eV on Fe)", "before_relaxation": {"source": "a calculated one from the Alexandria database", "space_group": "C2/c", "cell": {"a": 8.806, "b": 6.393, "c": 7.628, "beta": 115.71}, "sites": [["Mn", "4e", 0, 0.4651, 0.25], ["Fe", "4a", 0, 0, 0], ["F", "4e", 0, 0.0947, 0.25], ["F", "8f", 0.0202, 0.2995, 0.9653], ["F", "8f", 0.2397, 0.0337, 0.6274]]}}, "values": {"formation_energy_eV_per_atom": -2.756, "energy_above_hull_meV_per_atom": 17, "band_gap_eV": 1.7, "gap_is_direct": false, "least_direct_gap_eV": 1.73, "density_g_per_cm3": 3.71, "volume_Å3_per_atom": 13.16, "magnetic_order": "ferrimagnetic", "kind_of_order_is_decided_in_this_method": true, "net_moment_μB_per_formula_unit": 0.0, "dimensions_of_bonding": 3, "is_polar": false, "nearest_neighbours_Å": {"Fe–F": 1.9, "Mn–F": 2.01}, "neighbours": {"Mn": "7 F at 2.01 to 2.48 Å [distorted MnF₇ pentagonal bipyramid]", "Fe": "6 F (2 at 1.90, 2 at 1.93 and 2 at 1.98 Å) [FeF₆ octahedron, angles 82 to 98°]", "F1": "2 Fe at 1.98 Å (142° apart) and 1 Mn at 2.28 Å", "F2": "1 Fe at 1.93 Å and 2 Mn at 2.12 and 2.48 Å", "F3": "1 Fe at 1.90 Å and 1 Mn at 2.01 Å (Fe–F–Mn 171°)"}, "shortest_distances_of_other_pairs_Å": {"Mn–Fe": 3.48, "Fe–Fe": 3.75, "Mn–Mn": 3.78}, "lowest_mixture_of_other_formulas": [{"formula": "FeF3", "space_group": "R-3c", "share_of_atoms": 0.571, "formation_energy_eV_per_atom": -2.638, "structure_is_from": "the Materials Project"}, {"formula": "MnF2", "space_group": "P4_2/mnm", "share_of_atoms": 0.429, "formation_energy_eV_per_atom": -2.953, "structure_is_from": "the Materials Project"}], "energy_above_that_mixture_meV_per_atom": 17}, "notes_on_the_results": {"notes": ["Through its 7 F, Mn shares edges with 2 Mn and 2 Fe, and corners with 4 Fe. Through its 6 F, Fe shares edges with 2 Mn, and corners with 4 Mn and 2 Fe (Fe–F–Fe 142°).", "Occupations of the d shells' natural orbitals, out of 1 for each spin, with U = 2.5 eV on Fe and 1.7 eV on Mn: Mn, majority 1.00 × 2, 0.99 × 2, 0.97 and minority 0.08, 0.05, 0.03 × 3; Fe, majority 0.99 × 5 and minority 0.23, 0.18, 0.09, 0.08, 0.07.", "The band gap is indirect, from Γ to the zone-boundary point k = (0.5, 0.5, 0). Both edges of the gap belong to the spin of the positive moments. The least direct gap within one spin lies at Γ. Here k is in the reciprocal axes of the conventional cell."]}, "run_times": {"relaxation_and_ground_state": ["The learned potential PET-OMat, first guess at the structure, which DFT may not use (14 atoms): 12 s on 4 vCPUs (AMD EPYC).", "r²SCAN+U single point, 8 runs (14 atoms, spin-polarised): from 11 s to 25 s (both of those: 45 k-points, light settings) on 4 vCPUs (AMD EPYC), summing to 2.3 min.", "r²SCAN+U single point, 9 runs (spin-polarised): from 10 s (28 atoms, 24 k-points, light settings) to 37 s (28 atoms, 144 k-points) on 16 vCPUs (AMD EPYC), summing to 2.4 min.", "r²SCAN+U relaxation, 3 runs (spin-polarised): from 13 s (14 atoms, 63 k-points, 6 steps) to 19 s (28 atoms, 30 k-points, 5 steps) on 16 vCPUs (AMD EPYC), summing to 46 s.", "r²SCAN+U single point with band energies, 2 runs (14 atoms, 288 k-points, spin-polarised): 19 s (bands at 120 k-points) and 22 s (bands at 40 k-points) on 16 vCPUs (AMD EPYC).", "Together these used 71 vCPU-minutes."]}}